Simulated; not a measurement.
{"series": "Substitutional Si at the 30° Shockley partial in diamond-cubic elements", "what_changes": "the host", "about": "These values are gathered from the members' own records, and the series may have further members that aren't given here. A pair of members is compared in the methods that have both. The methods disagree on it if two put it in opposite orders, each by more than any stated margin, and it's otherwise too close to tell if one is within that margin. Signs are counted likewise. A percentage is null where the mean size is within the margin. Agreement between methods doesn't show that they're right.", "quantities": [{"quantity": "the binding energy at the best place found, with the Fermi level at mid-gap unless a note says otherwise, in eV (positive for attraction)", "methods_and_checks": ["Plane-wave PAW DFT, on periodic arrays of dislocations 1 to 4 nm apart. r²SCAN relaxed the structures, and the other methods are single points. This kind of calculation missed its small check against measurements. In Si, r²SCAN binds neutral O 44% and neutral B 90% more strongly than measured, and neutral Au 53% more weakly, though measurements average over sites. A weaker check of sites, mostly against images of nitride alloys, passed with 9 of 10: in eight cases in GaN, AlN and diamond (four from one experiment) r²SCAN puts the solute on the observed side of the core, as its size alone would, and in GaN it picks the dislocation that gathers more Al, but not the one that gathers more Mg. Binding energies in other hosts, and the charge levels, are unchecked."], "members": [{"member": "diamond", "r²SCAN": 1.75, "HSE06": 1.78, "dielectric-dependent r²SCAN hybrid": 1.79}, {"member": "Ge", "note": "Its record lists doubts.", "r²SCAN": 0.05, "HSE06": 0.06, "dielectric-dependent r²SCAN hybrid": 0.06}], "agreement": {"margin": 0.03, "all methods": {"on_each_member's_sign": {"agree": 2, "disagree": 0}, "on_each_pair's_order": {"agree": 1, "disagree": 0}}, "HSE06 against r²SCAN": {"on_each_member's_sign": {"agree": 2, "disagree": 0}, "on_each_pair's_order": {"agree": 1, "disagree": 0}, "mean_difference": 0.02, "mean_absolute_difference_as_percent_of_the_mean_size": 2.2, "mean_absolute_difference_in_changes_between_members_as_percent_of_their_mean_size": 1.2}, "dielectric-dependent r²SCAN hybrid against r²SCAN": {"on_each_member's_sign": {"agree": 2, "disagree": 0}, "on_each_pair's_order": {"agree": 1, "disagree": 0}, "mean_difference": 0.025, "mean_absolute_difference_as_percent_of_the_mean_size": 2.8, "mean_absolute_difference_in_changes_between_members_as_percent_of_their_mean_size": 1.8}}}]}